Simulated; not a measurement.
{"formula": "BaGe4O9", "space_group": "P321", "property": "large polarons", "method": {"name": "r²SCAN, by Fröhlich's model and Feynman's solution of it, from the band masses, the Born charges and the vibrations at Γ", "program": "dft", "known_error": "In our tests on six simple semiconductors and halides, the electrons' coupling lay within 20% of the value that follows from measurements in five (listed by Devreese, arXiv:cond-mat/0004497) and was half of it in CuCl (whose measured phonon we took from memory), and holes, edges of d or f bands and compounds of Pb, Bi or Po weren't tested."}, "notes": ["Masses are in electron masses, at the polar phonons' energy from each band edge, and α is the Fröhlich coupling. The model leaves out short-range forces, which can trap a carrier whatever its α.", "The remaining notes are on the crystal's structure and ground state.", "The gap in r²SCAN is typically 20 to 30% too narrow, by our tests."], "structure": {"cell": {"a": 11.65, "c": 4.755}, "sites": [["Ba", "3e", 0.332, 0, 0], ["Ge", "1a", 0, 0, 0], ["Ge", "2d", "1/3", "2/3", 0.101], ["Ge", "3f", 0.821, 0, 0.5], ["Ge", "6g", 0.1498, 0.6625, 0.5916], ["O", "3f", 0.5179, 0, 0.5], ["O", "6g", 0.0636, 0.1518, 0.2352], ["O", "6g", 0.1115, 0.7868, 0.6916], ["O", "6g", 0.182, 0.5884, 0.8752], ["O", "6g", 0.2502, 0.5137, 0.3256]], "relaxed_in": "r²SCAN", "starting_structure": "a calculated one from the Materials Project"}, "values": {"electron_frohlich_coupling": 2.34, "electron_polaron_binding_meV": 122, "electron_polaron_mass_m_e": 0.61, "hole_frohlich_coupling": null, "hole_polaron_binding_meV": null, "hole_polaron_mass_m_e": null, "mean_longitudinal_polar_phonon_meV": 51}, "ground_state": {"method": "r²SCAN", "program": "dft", "energy_above_hull_meV_per_atom": 0, "magnetic_order": "none"}, "notes_on_the_results": {"notes": ["ε∞ is 3.24 and ε₀ is 10.5, and 1/ε∞ − 1/ε₀, as a mean over directions, is 0.213. The longitudinal polar modes that screen most lie between 14 and 107 meV. One mean stands for them only roughly.", "Electrons, at Γ: the conductivity mass is 0.39, and α uses ⟨√m⟩² = 0.39. Summed over the polar modes, α is 2.34, and with a mean phonon of 51 meV the length √(ħ/2mω) is 14.0 Å. The polaron is bound by 122 meV, and its mass is 0.61.", "Holes, at Γ: the conductivity mass is 3.3, and α uses ⟨√m⟩² = 6.7. Summed over the polar modes, α is 9.34, and with a mean phonon of 53 meV the length √(ħ/2mω) is 3.3 Å. The polaron is bound by 641 meV, and its mass is 3300. With the band's anisotropy, the coupling is taken to add to the polaron's mass as α = 15.74 would in a round band. By direction and band, the masses run from about 1.3 to 31 or more, so one mass stands for them only roughly. The polaron's binding and mass are unsure, since so strongly coupled a carrier may well trap itself and hop, which a large polaron's model doesn't describe. None of these numbers for the holes counts as a value, since in r²SCAN another valley, or a flat stretch of the band, lies within 0.05 eV of their edge, and the model leaves that out."]}, "run_times": {"this_property": ["r²SCAN DFPT Γ-point phonons, permittivity and Born charges with their ground state (42 atoms, 20 k-points, 96-point k-mesh for the field's response in a reduced basis): 27 min on 16 vCPUs (AMD EPYC).", "r²SCAN single point with band energies, 4 runs (42 atoms, 20 k-points): from 16 s (bands at 9 k-points) to 58 s (bands at 56 k-points) on 16 vCPUs (AMD EPYC), summing to 2.0 min.", "Together these used 7.9 vCPU-hours."]}}